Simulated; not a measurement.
{"formula": "Mo(S2O5)(SO4)", "space_group": "Cc", "property": "relaxed structure and formation energy", "method": {"name": "r²SCAN+U (U = 2.7 eV on Mo)", "program": "dft", "known_error": "On oxides and halides with a U in our tests, it missed measured formation enthalpies by 0.03 eV per atom and volumes by 1% on average. Its competing phases and elements may have used any of our builds. Put on one zero, their energies agreed within 0.13 meV per atom in nine of ten, but about one magnetic run in fifty ended in another state."}, "notes": ["DFT took every step of the relaxation. No distortion of lower symmetry was looked for, except any that an order of spins or orbitals brings, so the crystal may be unstable against one.", "The hull is built from a list of measured and predicted phases of these elements, in the same method. Most of those were relaxed by a learned potential and then loosely by DFT, which in a few left the potential's cell as it was.", "The energies of the metals with a U, and of O₂, F₂ and Cl₂, each have a shift that is fitted to measured formation enthalpies.", "A label such as S1 counts that element's sites, in the structure's order.", "The formation energy is relative to Mo's fitted energy, orthorhombic S₈ and O₂'s fitted energy.", "Our list of phases has no other structure of this formula, so none was compared.", "The gap in r²SCAN+U may be too narrow, but a U on Mo or W can also open a gap in a crystal that is really a metal.", "r²SCAN+U can choose the wrong magnetic order, or give one to a crystal that really has none."], "caution": "Some of these results are doubtful; see the notes after them.", "values": {"formation_energy_eV_per_atom": -1.385, "energy_above_hull_meV_per_atom": 66, "band_gap_eV": 1.62, "gap_is_direct": false, "least_direct_gap_eV": 1.69, "density_g_per_cm3": 2.88, "volume_Å3_per_atom": 14.92, "magnetic_order": "antiferromagnetic", "kind_of_order_is_decided_in_this_method": true, "net_moment_μB_per_formula_unit": 0.0, "dimensions_of_bonding": 3, "is_polar": true, "nearest_neighbours_Å": {"S–O": 1.42, "Mo–O": 1.96}, "neighbours": {"Mo": "6 O at 1.96 to 2.10 Å [MoO₆ octahedron, angles 84 to 96°]", "S1": "3 O (1 at 1.52, 1 at 1.54 and 1 at 1.61 Å)", "S2": "4 O (1 at 1.42, 1 at 1.43 and 2 at 1.56 Å)", "S3": "3 O (1 at 1.50, 1 at 1.51 and 1 at 1.73 Å, the nearest two 104° apart)", "O1, O2, O3, O7, O8 and O9": "1 S at 1.50 to 1.56 Å and 1 Mo at 1.96 to 2.10 Å (S–O–Mo 126 to 142°)", "O4 and O6": "1 S at 1.42 to 1.43 Å", "O5": "2 S at 1.61 and 1.73 Å (127° apart)"}, "lowest_mixture_of_other_formulas": [{"formula": "MoO(SO4)", "space_group": "P-1", "share_of_atoms": 0.538, "formation_energy_eV_per_atom": -1.719, "structure_is_from": "Alexandria"}, {"formula": "SO2", "space_group": "Aea2", "share_of_atoms": 0.462, "formation_energy_eV_per_atom": -1.137, "structure_is_from": "the Materials Project"}], "energy_above_that_mixture_meV_per_atom": 66}, "structure": {"cell": {"a": 13.615, "b": 7.987, "c": 9.104, "beta": 128.38}, "sites": [["Mo", "4a", 0, 0.2499, 0], ["S", "4a", 0.0911, 0.0418, 0.7987], ["S", "4a", 0.251, 0.4873, 0.2447], ["S", "4a", 0.3604, 0.0115, 0.6257], ["O", "4a", 0.073, 0.0483, 0.947], ["O", "4a", 0.0791, 0.147, 0.2545], ["O", "4a", 0.1561, 0.3621, 0.0876], ["O", "4a", 0.192, 0.4173, 0.8024], ["O", "4a", 0.2385, 0.0732, 0.912], ["O", "4a", 0.3149, 0.4282, 0.6879], ["O", "4a", 0.3405, 0.3583, 0.4021], ["O", "4a", 0.4102, 0.1504, 0.2345], ["O", "4a", 0.4437, 0.0463, 0.5745]], "relaxed_in": "r²SCAN+U (U = 2.7 eV on Mo)", "before_relaxation": {"source": "a calculated one from the Alexandria database", "space_group": "Cc", "cell": {"a": 13.886, "b": 8.072, "c": 9.361, "beta": 128.41}, "sites": [["Mo", "4a", 0, 0.2471, 0], ["S", "4a", 0.0956, 0.0488, 0.7998], ["S", "4a", 0.2486, 0.4906, 0.2439], ["S", "4a", 0.3619, 0.0187, 0.6325], ["O", "4a", 0.0693, 0.0509, 0.9363], ["O", "4a", 0.0794, 0.1382, 0.2491], ["O", "4a", 0.1553, 0.3638, 0.0911], ["O", "4a", 0.1911, 0.4187, 0.8042], ["O", "4a", 0.2418, 0.0743, 0.9204], ["O", "4a", 0.3076, 0.4213, 0.6842], ["O", "4a", 0.3408, 0.3632, 0.398], ["O", "4a", 0.4125, 0.1393, 0.2433], ["O", "4a", 0.4445, 0.0549, 0.5841]]}}, "notes_on_the_results": {"notes": ["The lowest orders that were compared lie within 1 meV per magnetic atom of each other, so in this method the crystal would order only below about 10 K, if at all, unless other pairs of spins couple more strongly.", "Through its 6 O, Mo shares corners with 6 S. Through their 3 O, S1 and S3 each share corners with 2 Mo and 1 S (S–O–S 127°). Through its 4 O, S2 shares corners with 2 Mo.", "Started from a learned potential's guess instead, DFT ends with 24 of the 26 atoms over 0.15 Å from the places that are given, by up to 1.43 Å for S, in a cell that is strained by up to 16%, and with other spins. That is 469 meV higher for all 26 atoms together, or 18 meV per atom.", "Occupations of the d shells' natural orbitals, out of 1 for each spin, with U = 2.7 eV on Mo: Mo, majority 0.97 × 2, 0.36, 0.31, 0.29 and minority 0.32, 0.28, 0.21, 0.13, 0.11.", "The electrons with a U may settle in several states, and this is the lowest that a search found in this cell.", "The band gap is indirect, from the zone-boundary point k = (0.5, 0.5, 0) to Γ. The least direct gap lies at the zone-boundary point k = (0.5, 0.5, −0.5). Here k is in the reciprocal axes of the conventional cell."]}, "run_times": {"relaxation_and_ground_state": ["The learned potential PET-MAD, first guess at the structure, which DFT may not use (26 atoms): 22 s on 4 vCPUs (AMD EPYC).", "r²SCAN+U single point, 39 runs: from 9 s (26 atoms, 16 k-points, spin-polarised, light settings) to 4.2 min (104 atoms, 30 k-points, spin-polarised) on 16 vCPUs (AMD EPYC), summing to 25 min.", "r²SCAN+U single point, 4 runs (26 atoms, light settings): from 17 s (3×3×3 k-mesh) to 26 s (16 k-points, spin-polarised) on 4 vCPUs (AMD EPYC), summing to 87 s.", "r²SCAN+U search for the lowest filling of the orbitals, 4 runs (26 atoms, spin-polarised, light settings): from 31 s to 11 min (both of those: 9 k-points) on 4 vCPUs (AMD EPYC), summing to 17 min.", "r²SCAN+U relaxation, 6 runs (26 atoms): from 10 s (36 k-points, 2 steps) to 1.8 min (48 k-points, spin-polarised, 19 steps) on 16 vCPUs (AMD EPYC), summing to 4.3 min.", "r²SCAN+U single point with band energies, 3 runs (26 atoms, 100 k-points, spin-polarised): from 53 s (bands at 30 k-points) to 82 s (bands at 91 k-points) on 16 vCPUs (AMD EPYC), summing to 3.6 min.", "Together these used 10 vCPU-hours."]}}